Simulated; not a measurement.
{"formula": "Pb4Zr3TiO12", "space_group": "P1", "property": "point defect", "of": {"defect": "Al on Zr's site", "site": ["Zr", "1a", 0.1369, 0.6946, 0.3721]}, "method": {"name": "HSE06 supercell at one k-point, with the atoms held where r²SCAN left them after a search in PBEsol, and corrected for its size", "program": "VASP 6.6.1, with our DFT code for the band gap and the permittivities, and pydefect 0.10.1 for the correction", "known_error": "Only two deep acceptors' levels were checked, which were 0.06 and 0.13 eV deeper than measured."}, "notes": ["This Al has no valence electron left to give once the defect's charge is −1, so at +1 and +3 the further holes are on the host's atoms. Only the nearest neighbours are listed, so longer bonds may be left out.", "In such a compound of Pb and Ti, HSE06's gap may be too wide as well as too narrow, and the levels' depths err with it.", "The remaining notes are on the crystal's structure and ground state.", "In a wide-gap oxide of Ti, V, Nb, Ta, Mo or W, the gap in r²SCAN is typically 0 to 15% below the measured edge of absorption, by our tests.", "With spin–orbit coupling a gap in r²SCAN is usually too narrow, so it needn't be nearer the real one than the gap without."], "caution": "Some of these results are doubtful; see the notes after them.", "structure": {"cell": {"a": 5.81, "b": 5.876, "c": 10.075, "alpha": 73.4, "beta": 90.15, "gamma": 60.12}, "sites": [["Pb", "1a", 0, 0, 0], ["Pb", "1a", 0.2376, 0.5019, 0.7444], ["Pb", "1a", 0.4798, 0.0087, 0.476], ["Pb", "1a", 0.7277, 0.5178, 0.2364], ["Zr", "1a", 0.1369, 0.6946, 0.3721], ["Zr", "1a", 0.6442, 0.6903, 0.8777], ["Zr", "1a", 0.892, 0.1885, 0.6255], ["Ti", "1a", 0.3901, 0.1994, 0.1219], ["O", "1a", 0.0122, 0.8871, 0.5159], ["O", "1a", 0.0321, 0.3847, 0.0228], ["O", "1a", 0.0361, 0.3901, 0.4848], ["O", "1a", 0.2971, 0.8864, 0.7402], ["O", "1a", 0.3059, 0.9024, 0.2602], ["O", "1a", 0.3111, 0.3876, 0.2541], ["O", "1a", 0.5038, 0.9061, 0.0148], ["O", "1a", 0.5144, 0.39, 0.5116], ["O", "1a", 0.5263, 0.3901, -0.0004], ["O", "1a", 0.7748, 0.9036, 0.2382], ["O", "1a", 0.8227, 0.8853, 0.7706], ["O", "1a", 0.82, 0.3858, 0.7708]], "relaxed_in": "r²SCAN", "starting_structure": "a calculated one from the Materials Project"}, "values": {"host_band_gap_eV": 3.97, "stable_charges": [3, 1, -1], "transition_levels": [{"charges": "+3/+1", "above_valence_band_eV": 0.47, "below_conduction_band_eV": 3.5}, {"charges": "+1/-1", "above_valence_band_eV": 0.53, "below_conduction_band_eV": 3.45}]}, "ground_state": {"method": "r²SCAN", "program": "our DFT code", "energy_above_hull_meV_per_atom": 35, "magnetic_order": "none"}, "notes_on_the_results": {"notes": ["Charges from +3 to −1 were calculated, in a supercell of 60 atoms whose images lie 10.1 Å apart. There, at one mean-value k-point, away from Γ, VASP relaxed 17 defect structures with PBEsol, and then, with r²SCAN, the best at each charge that the defect held. A relaxation stops, often at its first step in the second functional, once it is predicted to gain under 4 meV more in the first or 8 meV in the second, and that gain is counted. One that runs out of steps may have up to 50 meV left. The size correction (after Kumagai and Oba) uses a static permittivity of 36 to 136 by axis. Of three sites it is on the one that is lowest at a charge of −1, by 0.08 and 0.13 eV in PBEsol. Its other charges were started only there, and on another site its levels may differ.", "VASP then ran HSE06 on six of the defect's structures and on the perfect cell, with the atoms held. Those are the states that were stable in r²SCAN or might become so, and the hybrid hasn't tested any other charge. The valence-band top is the perfect cell's highest level, moved by r²SCAN's step from its k-point to the true top, and the gap of 4.0 eV is HSE06's by our DFT code. These values leave out spin–orbit coupling, which narrows the ground state's gap by 0.10 eV.", "As the Fermi level rises through the gap, the defect's charge goes from +3 to +1, then −1. (+3/+1) lies 0.47 eV above the valence-band top and 3.50 eV below the conduction-band bottom. It takes more than one electron at once (negative U), and there the charge +2 lies 0.18 eV higher. (+1/−1) lies 0.53 eV above the valence-band top and 3.45 eV below the conduction-band bottom. It takes more than one electron at once (negative U), and there the charge 0 lies 0.20 eV higher.", "Counting from the valence-band top, the study from r²SCAN's energies, in the same gap, has (+3/−1) at 0.53 eV.", "At a charge of −1, it has 6 O at 1.85 to 2.35 Å, where Zr had 6 O at 2.01 to 2.26 Å. At a charge of +1, it has 5 O at 1.79 to 1.97 Å, where Zr had 6 O at 2.01 to 2.26 Å (of which 1 O is now 2.70 Å away), and lies 0.3 Å off the site, and one Pb atom has moved 0.7 Å towards the defect's site. At a charge of +3, it has 5 O at 1.82 to 1.95 Å, where Zr had 6 O at 2.01 to 2.26 Å (of which 1 O is now 2.69 Å away), and lies 0.3 Å off the site.", "Another form of this crystal is 4 meV per atom lower, so this one may be unstable to a distortion that this supercell can't hold."]}, "run_times": {"this_property": ["Our DFT code, r²SCAN single point (20 atoms, 32 k-points): 38 s on 4 vCPUs (Intel Xeon).", "Our DFT code, HSE06 single point with band energies (20 atoms, 24 k-points, bands at 3 k-points): 2.1 min on 16 vCPUs (AMD EPYC).", "Our DFT code, r²SCAN single point with band energies (20 atoms, 75 k-points, bands at 4 k-points): 14 s on 16 vCPUs (AMD EPYC).", "Our DFT code, r²SCAN DFPT Γ-point phonons, permittivity and Born charges with their ground state (20 atoms, 32 k-points, further k-points of its own for the field's response): 1.8 min on 16 vCPUs (AMD EPYC).", "Our DFT code, r²SCAN DFPT Γ-point phonons with their ground state (20 atoms, 140 k-points): 4.0 min on 16 vCPUs (AMD EPYC).", "pydefect, finite-size charge corrections, 32 runs: 1 to 3 s each on 4 vCPUs (AMD EPYC), summing to 63 s.", "Its runs, timed or not, include those on the perfect crystal, and the semilocal search for the defect's structures."]}}